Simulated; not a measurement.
{"material": "amorphous SiO₂/largely crystalline HfO₂ with an oxide layer of Ge", "family": "dipole layers between amorphous silica and largely crystalline hafnia", "design": {"dopant": "Ge", "codopant": null, "share": 50}, "added_cations_1e14_per_cm2": {"Ge": 7.26}, "method": "Learned potentials made this structure. NEP89 quenched the two films, and PET-MAD relaxed them, and then, with every mass set to 25 u, melted the middle of the stack at 5000 K, held it at 3200 K for 4.5 ps, cooled it to 1400 K in 9 ps and then to 100 K, and relaxed it. r²SCAN at 500 eV (PAW, Γ point, dipole correction) then relaxed it for up to 12 steps, towards 0.12 eV/Å. Atoms tagged 0 stayed where the potentials put them, and those tagged 2 moved as one body. The undoped stacks' and crystalline oxides' values were calculated beforehand in the DFT code, with the same PAW files. A threshold shift is the vacuum step of a blank, which is the same stack with a layer of HfO₂, less this stack's.", "check_against_measurements": "This method missed its check: for six elements, differences between mean shifts were 0.32 V off, where 0.25 was allowed and predicting no change gives 0.44. That supports a large change's direction, and not its size. The other quantities are unchecked. No measured shift was compared for Ge.", "limits": "There is no silicon channel, gate metal or fixed charge, and the layer was put at the interface by hand. The potentials have no explicit long-range electrostatics. PET-MAD's energies favour large dipoles more than r²SCAN's do, so it probably exaggerates differences between layers. The slab's free faces can set its gap. The melt's height is fixed by an assumed volume for each oxide, which the added thickness mostly repeats.", "note": "This is one small glass. Its step scatters from glass to glass by 0.6 to 1.2 V, depending on the layer, so only the mean of many is a prediction. A state's shares are as the DFT code divides it among the atoms, and another division would give other shares.", "zero_of_the_shifts": "The blank only adds HfO₂ to HfO₂, which should shift nothing, yet its vacuum step lies 0.26 ± 0.05 V from that of the stack with no layer, for an unknown cause. So the zero of these shifts is unsure by about that much, and those from the blank were mostly more negative than the measured ones.", "threshold_shift_of_all_cells_V": {"mean": 0.011, "standard_error": 0.078, "cells": 122, "mean_from_the_stack_with_no_layer": 0.277}, "r2SCAN": {"vacuum_step_hafnia_less_silica_eV": -1.781, "slab_gap_eV": 3.986, "highest_filled_state_shares": {"Si": 0.0, "O": 0.96, "Hf": 0.04, "Ge": 0.0}, "lowest_empty_state_shares": {"Si": 0.01, "O": 0.55, "Hf": 0.21, "Ge": 0.23}, "threshold_shift_V": -0.151, "largest_force_left_eV_per_angstrom": 0.137, "dopants": {"Ge": {"effective_coordination_number": 4.15, "oxygen_bond_angstrom": 1.778, "share_of_its_oxygens_on_Si": 0.25, "share_of_its_oxygens_on_Hf": 0.61}}, "Si_O_Si_bridges": 42, "oxygens_on_one_Si": 12, "O_O_bonds": 0}, "structure_from_the_learned_potentials": {"cell_angstrom": [10.5, 10.5, 29.0], "elements": "Si O O O O Si Si O O O Si O Si O O Si Si O Si Si O O O O O O O Si O O Si O O O O O O O Si O Si Si O O Si O Si O O O O Si O O O O Si O O O Si O O Si O O Si O O Si Si Si O Hf Hf O O O O O O O O Hf O Hf O O O O O Hf O Hf O Hf O O O O O Hf Hf O O Hf Hf O O O O O Hf Hf O O O O Hf Hf O O O O Hf Hf O O O O Hf Hf O O Hf Hf O Hf Hf O O O Hf O O O Ge O Ge O Ge Ge Ge O O O O O O O O O O O O Ge Ge Ge", "tags": "000001011011011100101010101100101100001101100101011011011110000110100100221222121111112221212121122121112212111222111122122112111222222112212211111111111111111111111111", "positions_angstrom": [[2.89, 8.423, 5.686], [7.888, 6.806, 6.034], [8.286, 2.009, 7.013], [9.665, 8.575, 5.538], [4.387, 8.602, 5.111], [1.802, 8.434, 11.314], [6.776, 9.222, 8.568], [4.14, 3.392, 9.731], [0.212, 3.672, 17.948], [8.072, 8.752, 7.704], [9.418, 8.709, 11.917], [8.108, 4.516, 15.899], [1.938, 3.24, 6.753], [6.976, 10.37, 9.653], [6.979, 4.832, 13.225], [9.178, 5.094, 9.745], [1.843, 8.073, 8.227], [3.144, 2.26, 6.274], [6.219, 6.238, 13.314], [1.388, 6.0, 6.228], [2.419, 6.13, 14.851], [4.971, 0.527, 5.521], [0.344, 9.125, 11.319], [1.742, 9.541, 5.329], [9.533, 3.5, 9.73], [8.966, 5.626, 8.222], [7.778, 5.616, 10.392], [9.374, 1.093, 12.734], [0.643, 9.047, 7.686], [0.4, 2.81, 6.449], [10.442, 2.149, 9.945], [2.182, 4.626, 5.99], [8.443, 8.15, 10.785], [4.277, 0.35, 10.24], [7.006, 9.18, 5.276], [5.868, 2.868, 5.965], [1.496, 6.551, 7.759], [10.315, 5.756, 5.93], [3.916, 6.734, 14.998], [6.36, 7.845, 9.398], [8.16, 8.385, 6.109], [5.893, 0.558, 10.627], [8.791, 10.037, 12.699], [10.125, 0.452, 6.058], [8.85, 5.644, 6.599], [2.815, 9.342, 12.193], [0.329, 9.528, 6.148], [6.228, 2.121, 10.424], [4.987, 1.571, 8.025], [1.493, 2.444, 10.449], [2.214, 8.255, 9.767], [9.874, 1.693, 7.03], [9.852, 1.333, 11.212], [9.451, 7.698, 13.166], [2.157, 7.042, 5.251], [6.243, 7.033, 11.897], [7.186, 7.119, 10.589], [2.355, 4.979, 10.502], [8.311, 2.168, 13.218], [5.635, 9.435, 7.441], [4.702, 1.822, 6.432], [6.578, 3.609, 8.327], [3.113, 8.473, 7.303], [1.246, 5.547, 11.525], [1.505, 8.852, 15.685], [1.97, 3.516, 8.338], [2.539, 3.546, 9.816], [10.328, 1.296, 8.515], [8.047, 4.34, 6.135], [5.466, 2.717, 9.117], [7.188, 3.207, 6.857], [5.518, 9.542, 5.827], [3.464, 2.125, 22.062], [10.463, 0.654, 23.455], [8.313, 8.465, 14.584], [6.959, 2.124, 22.066], [5.208, 4.612, 23.831], [5.214, 7.053, 23.882], [5.331, 0.619, 20.07], [5.215, 9.861, 23.828], [7.335, 2.974, 18.173], [6.474, 6.018, 18.653], [9.239, 7.213, 15.993], [5.246, 7.383, 18.085], [3.476, 1.595, 12.822], [10.386, 4.53, 19.765], [10.46, 4.652, 21.874], [10.458, 7.376, 22.069], [10.468, 9.903, 21.87], [3.724, 6.47, 19.078], [1.716, 9.858, 23.826], [9.718, 5.185, 16.76], [3.461, 4.653, 21.876], [2.785, 10.101, 16.497], [10.461, 2.127, 22.068], [7.057, 4.381, 19.543], [2.843, 3.207, 14.909], [3.462, 7.373, 22.072], [8.709, 4.612, 23.83], [0.325, 8.878, 18.175], [6.966, 7.372, 22.063], [1.661, 2.22, 18.353], [3.364, 4.58, 19.713], [1.675, 3.314, 20.219], [1.716, 1.8, 23.878], [3.464, 0.654, 23.453], [7.414, 3.406, 14.47], [8.707, 7.056, 23.889], [5.627, 2.678, 14.753], [7.407, 0.16, 18.4], [8.747, 3.462, 20.333], [3.468, 9.898, 21.871], [6.962, 5.906, 23.458], [8.71, 3.242, 22.357], [1.712, 0.71, 19.828], [4.521, 6.481, 16.453], [9.071, 5.544, 18.714], [0.311, 4.33, 15.323], [6.96, 0.656, 23.457], [8.711, 8.492, 22.354], [8.567, 9.239, 20.231], [1.709, 4.608, 23.83], [8.715, 9.865, 23.822], [5.199, 3.787, 20.173], [10.466, 10.04, 19.78], [1.711, 8.489, 22.354], [9.559, 9.663, 15.823], [1.706, 8.712, 20.276], [3.047, 3.587, 18.086], [5.209, 1.805, 23.884], [5.21, 3.244, 22.356], [5.214, 8.49, 22.355], [1.705, 7.051, 23.884], [6.962, 9.902, 21.873], [10.457, 5.904, 23.46], [3.583, 10.28, 19.687], [3.288, 8.85, 18.079], [1.712, 3.242, 22.354], [3.458, 5.904, 23.462], [1.196, 1.012, 16.51], [8.709, 1.805, 23.884], [6.963, 4.65, 21.875], [1.894, 7.368, 18.776], [6.895, 9.937, 14.586], [1.216, 4.536, 12.78], [0.04, 1.068, 13.912], [3.907, 0.144, 11.958], [4.048, 8.422, 14.81], [5.445, 9.439, 15.299], [5.74, 8.998, 16.934], [6.783, 10.009, 19.951], [8.33, 1.585, 17.987], [0.126, 8.194, 16.525], [10.364, 5.742, 10.672], [1.739, 7.0, 12.028], [5.522, 8.643, 19.919], [1.462, 5.829, 19.9], [0.864, 6.629, 17.192], [4.184, 0.424, 15.228], [3.298, 0.896, 17.959], [6.82, 7.212, 14.464], [4.681, 6.012, 13.759], [9.897, 1.215, 18.77], [8.815, 1.731, 16.238], [5.708, 0.006, 12.166], [10.187, 0.809, 15.609], [4.07, 2.093, 14.4], [1.76, 4.55, 14.456]]}, "structure_after_r2SCAN": {"cell_angstrom": [10.5, 10.5, 29.0], "elements": "Si O O O O Si Si O O O Si O Si O O Si Si O Si Si O O O O O O O Si O O Si O O O O O O O Si O Si Si O O Si O Si O O O O Si O O O O Si O O O Si O O Si O O Si O O Si Si Si O Hf Hf O O O O O O O O Hf O Hf O O O O O Hf O Hf O Hf O O O O O Hf Hf O O Hf Hf O O O O O Hf Hf O O O O Hf Hf O O O O Hf Hf O O O O Hf Hf O O Hf Hf O Hf Hf O O O Hf O O O Ge O Ge O Ge Ge Ge O O O O O O O O O O O O Ge Ge Ge", "tags": "000001011011011100101010101100101100001101100101011011011110000110100100221222121111112221212121122121112212111222111122122112111222222112212211111111111111111111111111", "positions_angstrom": [[2.89, 8.423, 5.686], [7.888, 6.806, 6.034], [8.286, 2.009, 7.013], [9.665, 8.575, 5.538], [4.387, 8.602, 5.111], [1.624, 8.428, 11.298], [6.776, 9.222, 8.568], [4.116, 3.397, 9.731], [-0.51, 3.672, 18.047], [8.072, 8.752, 7.704], [9.22, 8.681, 11.988], [7.669, 4.473, 15.818], [1.938, 3.24, 6.753], [6.915, 10.32, 9.711], [6.61, 4.582, 13.099], [9.128, 5.081, 9.736], [1.843, 8.073, 8.227], [3.144, 2.26, 6.274], [5.876, 6.004, 13.137], [1.388, 6.0, 6.228], [2.145, 6.085, 14.916], [4.971, 0.527, 5.521], [0.12, 9.02, 11.278], [1.742, 9.541, 5.329], [9.526, 3.498, 9.724], [8.966, 5.626, 8.222], [7.696, 5.539, 10.352], [9.123, 1.105, 12.728], [0.643, 9.047, 7.686], [0.4, 2.81, 6.449], [10.398, 2.129, 9.962], [2.182, 4.626, 5.99], [8.178, 8.035, 10.969], [4.187, 0.344, 10.162], [7.006, 9.18, 5.276], [5.868, 2.868, 5.965], [1.496, 6.551, 7.759], [10.315, 5.756, 5.93], [3.658, 6.663, 14.883], [6.317, 7.807, 9.322], [8.16, 8.385, 6.109], [5.787, 0.523, 10.629], [8.547, 10.057, 12.626], [10.125, 0.452, 6.058], [8.85, 5.644, 6.599], [2.55, 9.463, 12.127], [0.329, 9.528, 6.148], [6.168, 2.079, 10.426], [4.987, 1.571, 8.025], [1.465, 2.367, 10.425], [2.134, 8.259, 9.779], [9.874, 1.693, 7.03], [9.762, 1.39, 11.267], [9.307, 7.781, 13.312], [2.157, 7.042, 5.251], [5.867, 6.742, 11.685], [6.993, 6.998, 10.55], [2.262, 4.88, 10.613], [7.968, 2.096, 13.181], [5.635, 9.435, 7.441], [4.702, 1.822, 6.432], [6.578, 3.609, 8.327], [3.113, 8.473, 7.303], [1.125, 5.543, 11.548], [1.154, 8.861, 15.99], [1.97, 3.516, 8.338], [2.504, 3.503, 9.833], [10.328, 1.296, 8.515], [8.047, 4.34, 6.135], [5.449, 2.723, 9.117], [7.188, 3.207, 6.857], [5.518, 9.542, 5.827], [2.671, 2.205, 22.188], [9.67, 0.734, 23.581], [7.893, 8.373, 14.573], [6.166, 2.204, 22.192], [4.416, 4.692, 23.957], [4.422, 7.133, 24.008], [4.66, 0.752, 20.249], [4.422, 9.941, 23.954], [6.655, 3.017, 18.203], [5.728, 6.149, 18.849], [8.716, 7.246, 16.052], [4.466, 7.451, 18.17], [3.279, 1.683, 12.645], [9.622, 4.574, 19.854], [9.668, 4.732, 22.0], [9.665, 7.456, 22.195], [9.676, 9.984, 21.996], [2.967, 6.446, 18.99], [0.923, 9.939, 23.952], [9.195, 5.185, 16.791], [2.668, 4.733, 22.002], [2.405, 10.172, 16.74], [9.669, 2.207, 22.194], [6.265, 4.404, 19.595], [2.382, 3.139, 14.87], [2.669, 7.454, 22.198], [7.917, 4.692, 23.956], [-0.445, 8.87, 18.279], [6.173, 7.452, 22.189], [0.931, 2.235, 18.465], [2.578, 4.619, 19.811], [0.906, 3.348, 20.337], [0.923, 1.88, 24.004], [2.672, 0.734, 23.579], [7.003, 3.258, 14.458], [7.915, 7.136, 24.015], [5.197, 2.556, 14.771], [6.597, 0.198, 18.406], [7.946, 3.581, 20.444], [2.675, 9.978, 21.997], [6.169, 5.986, 23.584], [7.917, 3.322, 22.483], [0.962, 0.722, 19.913], [4.286, 6.613, 16.371], [8.436, 5.609, 18.711], [-0.058, 4.406, 15.419], [6.168, 0.736, 23.583], [7.918, 8.572, 22.48], [7.779, 9.357, 20.326], [0.916, 4.688, 23.956], [7.923, 9.945, 23.948], [4.431, 3.847, 20.272], [9.726, 10.061, 19.88], [0.918, 8.57, 22.48], [9.152, 9.662, 15.78], [0.815, 8.719, 20.441], [2.293, 3.628, 18.195], [4.417, 1.885, 24.01], [4.418, 3.324, 22.482], [4.422, 8.57, 22.481], [0.913, 7.131, 24.01], [6.169, 9.982, 21.999], [9.664, 5.984, 23.586], [2.916, 10.398, 19.877], [2.555, 8.926, 18.441], [0.92, 3.322, 22.48], [2.666, 5.984, 23.588], [0.627, 1.054, 16.663], [7.917, 1.885, 24.01], [6.17, 4.73, 22.001], [1.134, 7.427, 18.932], [6.407, 9.764, 14.845], [0.894, 4.588, 12.825], [-0.324, 1.113, 14.008], [3.708, 0.191, 11.852], [3.815, 8.24, 14.381], [4.777, 9.462, 15.178], [4.39, 9.284, 16.878], [6.061, 10.105, 20.043], [7.605, 1.582, 17.984], [-0.381, 8.246, 16.594], [10.292, 5.783, 10.64], [1.656, 6.997, 12.026], [4.778, 8.768, 19.973], [0.741, 5.857, 20.024], [0.291, 6.657, 17.276], [3.541, 0.394, 15.073], [2.711, 1.012, 18.17], [6.586, 7.026, 14.167], [4.379, 5.766, 13.728], [9.128, 1.223, 18.845], [8.207, 1.678, 16.244], [5.497, -0.013, 12.165], [9.689, 0.841, 15.674], [3.624, 2.077, 14.315], [1.376, 4.565, 14.517]]}, "run_times": ["melt and quench of 2 cells with the learned potential PET-MAD, 64 runs (168 atoms): 2,081 to 5,471 s each on 4 vCPUs (AMD EPYC, Intel Xeon).", "r²SCAN relaxation, 127 runs (168 atoms): 105 to 749 s each on 16 vCPUs (AMD EPYC, Intel Xeon).", "HSE06 single point, 4 runs (168 atoms): 431 to 1,491 s each on 16 vCPUs (AMD EPYC, Intel Xeon)."]}